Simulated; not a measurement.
{"formula": "AgInZrS4", "space_group": "Imma", "property": "phonon spectrum", "method": {"name": "harmonic phonons by finite displacements in r²SCAN", "program": "The DFT code for the forces and phonopy 4.13 for the interpolation, with our own scripts for the force constants and sums", "known_error": "In our tests of r²SCAN on insulators without moments, the highest optical frequency at Γ, without any longitudinal shift, was typically 1.3% from the measured one (91 crystals) and the entropy at 298 K 1.2% (62), with nine in ten within about 6 and 4%, but one soft polar mode was 30% too low."}, "notes": ["The force constants are from frozen waves at 5 distinct wavevectors, on a superlattice that is at least 15 Å across.", "The LO–TO splitting is from Born charges and ε∞ found by perturbation theory with r²SCAN.", "The sums over the modes are given whether or not the crystal survives to each temperature, and leave out anharmonicity and thermal expansion.", "An instability between the calculated wavevectors could be missed, as could a weak one to a uniform strain.", "The Debye temperature is that of a Debye spectrum with the same mean frequency, and can lie far from the usual one, which rests on the sound waves.", "The dispersion's lines are in the reciprocal axes of the conventional cell, and run from Γ up to the wave that doubles the primitive cell. A point with * is interpolated, which is least sure for the lowest branches, and can make a real mode imaginary. At ζ = 0 the longitudinal modes have their shift for that direction.", "Wavevectors q are in the reciprocal axes of the conventional cell.", "The remaining notes are on the crystal's structure and ground state.", "r²SCAN puts Cu's and Ag's filled d levels too high, so such a compound's gap is typically 0.6 to 1.1 eV too narrow, and can close."], "values": {"has_imaginary_modes": false, "highest_frequency_cm-1": 356, "optical_frequencies_at_gamma_cm-1": [32, 44, 54, 56, 57, 60, 70, 73, 74, 75, 79, 125, 141, 142, 154, 169, 177, 178, 178, 186, 189, 205, 206, 219, 229, 231, 261, 261, 263, 268, 268, 296, 307, 308, 310, 316, 325, 347, 355], "frequencies_at_zone_boundary_cm-1": {"q = (0, 1/2, 1/2)": [26, 26, 46, 52, 52, 55, 58, 66, 67, 74, 75, 94, 103, 117, 123, 131, 136, 160, 161, 170, 174, 180, 192, 195, 201, 208, 229, 241, 245, 254, 266, 268, 274, 284, 300, 304, 308, 319, 320, 326, 346, 354], "q = (0, 0, 1)": [30, 44, 45, 48, 60, 61, 69, 71, 72, 75, 87, 90, 108, 113, 114, 117, 143, 151, 167, 169, 174, 176, 189, 205, 207, 221, 232, 238, 244, 256, 262, 276, 288, 292, 293, 301, 304, 315, 322, 329, 334, 347], "q = (1/2, 0, 1/2)": [36, 37, 38, 47, 51, 57, 63, 64, 71, 73, 76, 101, 114, 123, 124, 143, 145, 149, 166, 168, 171, 173, 177, 204, 221, 222, 235, 236, 253, 263, 263, 266, 275, 291, 299, 303, 304, 312, 324, 334, 346, 346], "q = (1/2, 1/2, 0)": [41, 41, 50, 50, 56, 56, 68, 68, 74, 74, 102, 102, 116, 116, 127, 127, 149, 149, 155, 155, 170, 170, 207, 207, 222, 222, 243, 243, 247, 247, 267, 267, 292, 292, 305, 305, 309, 309, 325, 325, 335, 335]}, "dispersion_cm-1": {"(ζ, 0, 0)": {"ζ = 0": [0, 0, 0, 32, 45, 54, 56, 60, 60, 70, 73, 74, 75, 79, 125, 142, 154, 155, 169, 177, 178, 186, 189, 196, 206, 219, 229, 231, 261, 261, 263, 268, 268, 296, 297, 307, 310, 316, 318, 325, 347, 355], "ζ = 1/2*": [32, 39, 44, 48, 50, 59, 63, 65, 69, 70, 93, 93, 108, 117, 122, 143, 151, 156, 158, 160, 171, 182, 182, 202, 221, 227, 228, 238, 251, 261, 263, 264, 284, 295, 296, 302, 308, 316, 322, 328, 342, 347], "ζ = 1": [30, 44, 45, 48, 60, 61, 69, 71, 72, 75, 87, 90, 108, 113, 114, 117, 143, 151, 167, 169, 174, 176, 189, 205, 207, 221, 232, 238, 244, 256, 262, 276, 288, 292, 293, 301, 304, 315, 322, 329, 334, 347]}, "(0, ζ, 0)": {"ζ = 0": [0, 0, 0, 36, 44, 54, 56, 57, 60, 70, 73, 74, 75, 79, 137, 141, 142, 154, 170, 177, 178, 178, 186, 189, 205, 206, 219, 231, 256, 261, 261, 263, 268, 268, 296, 308, 310, 316, 325, 341, 347, 355], "ζ = 1/2*": [24, 45, 48, 48, 52, 61, 62, 63, 64, 74, 82, 85, 100, 102, 130, 134, 137, 160, 162, 170, 179, 181, 186, 193, 201, 214, 228, 241, 250, 254, 260, 268, 273, 285, 298, 304, 313, 314, 321, 332, 342, 351], "ζ = 1": [30, 44, 45, 48, 60, 61, 69, 71, 72, 75, 87, 90, 108, 113, 114, 117, 143, 151, 167, 169, 174, 176, 189, 205, 207, 221, 232, 238, 244, 256, 262, 276, 288, 292, 293, 301, 304, 315, 322, 329, 334, 347]}, "(0, 0, ζ)": {"ζ = 0": [0, 0, 0, 32, 44, 54, 56, 57, 61, 70, 74, 75, 75, 79, 125, 141, 154, 167, 169, 177, 178, 186, 189, 204, 205, 219, 221, 229, 231, 261, 261, 268, 268, 291, 296, 307, 308, 310, 325, 334, 349, 355], "ζ = 1/2*": [30, 32, 42, 44, 57, 59, 59, 62, 64, 71, 76, 79, 87, 91, 121, 137, 159, 161, 162, 172, 172, 181, 195, 197, 213, 214, 229, 232, 235, 260, 266, 271, 277, 291, 293, 307, 308, 313, 321, 330, 343, 353], "ζ = 1": [30, 44, 45, 48, 60, 61, 69, 71, 72, 75, 87, 90, 108, 113, 114, 117, 143, 151, 167, 169, 174, 176, 189, 205, 207, 221, 232, 238, 244, 256, 262, 276, 288, 292, 293, 301, 304, 315, 322, 329, 334, 347]}}, "density_of_states": {"bin_width_cm-1": 20, "percent_of_modes": [0, 3, 11, 10, 4, 5, 4, 6, 8, 4, 4, 6, 5, 7, 5, 8, 6, 4]}, "mean_frequency_cm-1": 182, "mean_frequency_by_element_cm-1": {"Ag": 79, "In": 106, "Zr": 135, "S": 238}, "debye_temperature_of_the_mean_frequency_K": 349, "widest_gap_cm-1": 0, "zero_point_energy_meV_per_atom": 33.8, "vibrational_free_energy_meV_per_atom": {"50 K": 33, "100 K": 28, "200 K": 8, "298 K": -22, "600 K": -158, "1000 K": -398}, "vibrational_entropy_J_per_K_mol_atoms": {"50 K": 5.1, "100 K": 12.7, "200 K": 25.4, "298 K": 34.2, "600 K": 50.9, "1000 K": 63.5}, "isochoric_heat_capacity_J_per_K_mol_atoms": {"50 K": 7.7, "100 K": 14.7, "200 K": 21.1, "298 K": 23.0, "600 K": 24.4, "1000 K": 24.8}, "isochoric_specific_heat_at_298_K_J_per_g_K": 0.365, "mean_on_site_force_constant_N_per_m": {"Ag": 52, "In": 111, "Zr": 136, "S": 118}, "rms_displacement_along_one_axis_at_298_K_Å": {"Ag": 0.137, "In": 0.126, "Zr": 0.124, "S": 0.106}, "rms_displacement_along_one_axis_at_0_K_Å": {"Ag": 0.049, "In": 0.045, "Zr": 0.046, "S": 0.053}, "rms_displacement_by_axis_at_298_K_Å": {"Ag": {"a": 0.14, "b": 0.138, "c": 0.132}, "In": {"a": 0.118, "b": 0.102, "c": 0.152}, "Zr": {"a": 0.11, "b": 0.133, "c": 0.127}, "S": {"a": 0.104, "b": 0.103, "c": 0.109}}}, "structure": {"cell": {"a": 7.541, "b": 7.606, "c": 11.089}, "sites": [["Ag", "4e", 0, 0.25, 0.621], ["In", "4a", 0, 0, 0], ["Zr", "4c", 0.25, 0.25, 0.25], ["S", "8h", 0, 0.0195, 0.2469], ["S", "8i", 0.2334, 0.25, 0.0151]], "relaxed_in": "r²SCAN", "starting_structure": "a calculated one from the Alexandria database"}, "ground_state": {"method": "r²SCAN", "program": "dft", "energy_above_hull_meV_per_atom": 17, "magnetic_order": "none"}, "notes_on_the_results": {"notes": ["The optical frequencies at Γ are without the shift of the longitudinal modes, which takes none above the highest.", "The zone's boundary is listed only where a wave doubles the cell. The softest mode there has 42% of its kinetic energy on Zr, 29% on Ag and 23% on S, and moves the atoms mostly along a. Zr moves furthest.", "The spectrum has no gap wider than 6 cm⁻¹."]}, "run_times": {"this_property": ["r²SCAN single point (14 atoms, 6×6×6 k-mesh): 66 s on 4 vCPUs (Intel Xeon).", "r²SCAN single point, 65 runs: from 31 s (14 atoms, 6×6×6 k-mesh) to 2.2 min (28 atoms, 108 k-points) on 16 vCPUs (Intel Xeon), summing to 89 min.", "r²SCAN DFPT permittivity and Born charges with their ground state (14 atoms, 72 k-points, 6×6×6 k-mesh for the density and further k-points of its own for the field's response): 3.1 min on 16 vCPUs (Intel Xeon).", "phonopy, phonon spectrum and thermal properties from given force constants (14 atoms): 21 s on 4 vCPUs (Intel Xeon).", "phonopy, phonon density of states from given force constants (14 atoms): 8 s on 4 vCPUs (Intel Xeon).", "phonopy, phonon dispersion from given force constants (14 atoms): 2 s on 4 vCPUs (Intel Xeon).", "Together these used 25 vCPU-hours."]}}